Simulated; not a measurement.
{"formula": "SmHoBr3", "space_group": "C2/m", "property": "effective masses", "method": {"name": "r²SCAN+rVV10 without spin–orbit coupling or phonons, as the bare bands' conductivity masses, averaged over each edge's carriers at 300 K", "program": "Our DFT code and BoltzTraP2 26.3.1", "known_error": "We have no test with 4f electrons in the core, and in our tests against HSE06 with spin–orbit coupling, r²SCAN's mean masses were 8% off for the electrons of 12 semiconductors and 13% off for the holes of nine, which were mostly too light."}, "notes": ["A carrier's mass is the harmonic mean over directions.", "The distance to the next band is the least at one k-point, among the states within 0.1 eV of the edge.", "Real 4f levels, which are left out, can lie within the gap, and then take the place of a band edge.", "Values are capped at 50 mₑ. A heavier mass is only rough, and the interpolation's noise can make it far too light.", "Coordinates of k are in the reciprocal axes of the conventional cell.", "The remaining notes are on the crystal's structure and ground state.", "Sm and Ho are calculated as trivalent, with their 4f electrons held in the core, so those moments and levels are left out. Their PAW files are pslibrary's, regenerated with an added f projector that was set by agreement with VASP.", "Sm's empty 4f level may really lie below the conduction band, and narrow the gap. Sm is really divalent in salts such as its diiodide, but is held trivalent here. This crystal's salt-forming anions can't take three electrons from each Sm, so it may really hold Sm²⁺, with another gap, volume and energy, or lie above a mixture that does."], "caution": "The crystal's structure or ground state is in some doubt; see the notes after the results.", "structure": {"cell": {"a": 16.295, "b": 3.906, "c": 10.781, "beta": 119.27}, "sites": [["Sm", "4i", 0.1358, 0, 0.2877], ["Ho", "4i", 0.4184, 0, 0.0474], ["Br", "4i", 0.0506, 0, 0.7384], ["Br", "4i", 0.2257, 0, 0.1148], ["Br", "4i", 0.344, 0, 0.4865]], "relaxed_in": "r²SCAN+rVV10", "starting_structure": "a calculated one from the Alexandria database"}, "values": {"electron_mass_mₑ": 1.7, "electron_masses_by_direction_mₑ": {"along b": 0.99, "along c": 1.6, "normal to the bc plane": 10}, "electron_density_of_states_mass_mₑ": 3.3, "effective_density_of_conduction_states_at_300_K_per_cm3": 1.5e+20, "conduction_bottom_at": "near k = (0, 0.41, 0)", "distance_to_the_next_conduction_band_eV": 0.04, "hole_mass_mₑ": 3.0, "hole_masses_by_direction_mₑ": {"along b": 1.4, "along a": 3.8, "normal to the ab plane": "over 50"}, "hole_density_of_states_mass_mₑ": 6.3, "effective_density_of_valence_states_at_300_K_per_cm3": 4e+20, "valence_top_at": "near k = (0, 0.28, 0)", "distance_to_the_next_valence_band_eV": 0.14}, "ground_state": {"method": "r²SCAN+rVV10", "program": "our DFT code", "energy_above_hull_meV_per_atom": 0, "magnetic_order_without_4f_moments": "none"}, "notes_on_the_results": {"notes": ["Holes, whose edge lies at a point near k = (0, 0.28, 0): 1.37 mₑ along b, 3.81 along a and 72 normal to the ab plane, with a harmonic mean of 2.98. Their density-of-states mass, with all bands and valleys, is 6.30 mₑ. At the edge's own wavevector, the next band lies 0.37 eV lower. Among the states within 0.1 eV of the edge, that vertical distance falls to about 0.14 eV.", "The remaining notes are on the crystal's structure and ground state.", "The crystal's strongest bonds, judged by their lengths, formed layers before its relaxation, and now form a three-dimensional network."]}, "run_times": {"this_property": ["Our DFT code, r²SCAN+rVV10 single point with band energies, 5 runs (10 atoms, 81 k-points): from 9 s (bands at 275 k-points) to 29 s (bands at 60 k-points) on 16 vCPUs (Intel Xeon), summing to 94 s.", "BoltzTraP2, band interpolation and Boltzmann transport (10 atoms, 4 bands, 565 irreducible k-points): 4 s on 4 vCPUs (AMD EPYC).", "Together these used 25 vCPU-minutes."]}}